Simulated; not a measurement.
{"formula": "Ag2ZnSiSe4", "space_group": "I-4", "property": "point defect", "of": {"defect": "Si on Zn's site"}, "method": {"name": "HSE06 supercell at one k-point, with the atoms held where r²SCAN left them after a search in PBEsol, and corrected for its size", "program": "VASP 6.6.1, with our DFT code for the band gap and the permittivities, and pydefect 0.10.1 for the correction", "known_error": "This sort of defect wasn't checked systematically, but donors' levels deeper than 0.1 eV were 0.3 eV from measured ones on average, and anion vacancies' 0.5 eV."}, "notes": ["Charges from +2 to −2 were calculated, in a supercell of 48 atoms whose images lie 10.9 Å apart. There, at one mean-value k-point, away from Γ, VASP relaxed 18 defect structures with PBEsol, and then, with r²SCAN, the best at each charge that the defect held. A relaxation stops, often at its first step in the second functional, once it is predicted to gain under 4 meV more in the first or 8 meV in the second, and that gain is counted. One that runs out of steps may have up to 50 meV left. The size correction (after Kumagai and Oba) uses a static permittivity of 9.5 to 10.0 by axis.", "Only the nearest neighbours are listed, so longer bonds may be left out.", "The remaining notes are on the crystal's structure and ground state.", "r²SCAN puts Cu's and Ag's filled d levels too high, so such a compound's gap is typically 0.6 to 1.1 eV too narrow, and can close."], "values": {"host_band_gap_eV": 1.97, "stable_charges": [2, 0], "transition_levels": [{"charges": "+2/0", "above_valence_band_eV": 1.24, "below_conduction_band_eV": 0.74}]}, "structure": {"cell": {"a": 5.981, "c": 10.79}, "sites": [["Ag", "2a", 0, 0, 0], ["Ag", "2c", 0, 0.5, 0.25], ["Zn", "2b", 0, 0, 0.5], ["Si", "2d", 0, 0.5, 0.75], ["Se", "8g", 0.2096, 0.2645, 0.6295]], "relaxed_in": "r²SCAN", "starting_structure": "a calculated one, made by putting other elements into a structure from the Materials Project or the Crystallography Open Database and relaxing it with the learned potential PET-OMat"}, "ground_state": {"method": "r²SCAN", "program": "our DFT code", "energy_above_hull_meV_per_atom": 6, "magnetic_order": "none"}, "notes_on_the_results": {"notes": ["VASP then ran HSE06 on four of the defect's structures and on the perfect cell, with the atoms held. Those are the states that were stable in r²SCAN or might become so, and the hybrid hasn't tested any other charge. The valence-band top is the perfect cell's highest level, moved by r²SCAN's step from its k-point to the true top, and the gap of 2.0 eV is HSE06's by our DFT code.", "As the Fermi level rises through the gap, the defect's charge goes from +2 to 0. (+2/0) lies 1.24 eV above the valence-band top and 0.74 eV below the conduction-band bottom. It takes more than one electron at once (negative U), and there the charge +1 lies 0.27 eV higher. No negative state was found to be stable in the gap.", "Counting from the valence-band top, the study from r²SCAN's energies, in the same gap, has (+2/0) at 1.11 eV.", "At a charge of +2, it has 4 Se at 2.33 Å, where Zn had 4 Se at 2.45 Å. At a charge of 0, it has 3 Se at 2.47 to 2.52 Å and 2 Ag at 2.61 to 2.82 Å, where Zn had 4 Se at 2.45 Å (of which 1 Se is now 3.90 Å away), and lies 1.7 Å off the site."]}, "run_times": {"this_property": ["Our DFT code, r²SCAN single point (8 atoms, 4×4×4 k-mesh): 10 s on 4 vCPUs (AMD EPYC).", "Our DFT code, HSE06 single point with band energies (8 atoms, 75 k-points, bands at 2 k-points): 57 s on 16 vCPUs (AMD EPYC).", "Our DFT code, r²SCAN single point with band energies (8 atoms, 5×5×5 k-mesh, bands at 4 k-points): 11 s on 4 vCPUs (AMD EPYC).", "Our DFT code, r²SCAN DFPT Γ-point phonons, permittivity and Born charges with their ground state (8 atoms, 128 k-points, further k-points of its own for the field's response): 70 s on 16 vCPUs (AMD EPYC).", "pydefect, finite-size charge corrections, 23 runs: 1 to 3 s each on 4 vCPUs, summing to 45 s.", "Its runs, timed or not, include those on the perfect crystal, and the semilocal search for the defect's structures."]}}